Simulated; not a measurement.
{"material": "amorphous SiO₂/largely crystalline HfO₂ with an oxide layer of 75% Y and 25% Mg", "family": "dipole layers between amorphous silica and largely crystalline hafnia", "design": {"dopant": "Mg", "codopant": "Y", "share": 75}, "added_cations_1e14_per_cm2": {"Mg": 1.81, "Y": 5.44}, "method": "Learned potentials made this structure. NEP89 quenched the two films, and PET-MAD relaxed them, and then, with every mass set to 25 u, melted the middle of the stack at 5000 K, held it at 3200 K for 4.5 ps, cooled it to 1400 K in 9 ps and then to 100 K, and relaxed it. r²SCAN at 500 eV (PAW, Γ point, dipole correction) then relaxed it for up to 12 steps, towards 0.12 eV/Å. Atoms tagged 0 stayed where the potentials put them, and those tagged 2 moved as one body. The undoped stacks' and crystalline oxides' values were calculated beforehand in the DFT code, with the same PAW files. A threshold shift is the vacuum step of a blank, which is the same stack with a layer of HfO₂, less this stack's.", "check_against_measurements": "This method missed its check: for six elements, differences between mean shifts were 0.32 V off, where 0.25 was allowed and predicting no change gives 0.44. That supports a large change's direction, and not its size. The other quantities are unchecked. Measured with Y alone, in other stacks: −0.14 V for 0.1 nm of its oxide, and −0.22 V for 0.7 nm (Zheng et al., IEEE Transactions on Electron Devices, 2022).", "limits": "There is no silicon channel, gate metal or fixed charge, and the layer was put at the interface by hand. The potentials have no explicit long-range electrostatics. PET-MAD's energies favour large dipoles more than r²SCAN's do, so it probably exaggerates differences between layers. The slab's free faces can set its gap. The melt's height is fixed by an assumed volume for each oxide, which the added thickness mostly repeats.", "note": "This is one small glass. Its step scatters from glass to glass by 0.6 to 1.2 V, depending on the layer, so only the mean of many is a prediction. A state's shares are as the DFT code divides it among the atoms, and another division would give other shares.", "zero_of_the_shifts": "The blank only adds HfO₂ to HfO₂, which should shift nothing, yet its vacuum step lies 0.26 ± 0.05 V from that of the stack with no layer, for an unknown cause. So the zero of these shifts is unsure by about that much, and those from the blank were mostly more negative than the measured ones.", "threshold_shift_of_all_cells_V": {"mean": -0.417, "standard_error": 0.074, "cells": 127, "mean_from_the_stack_with_no_layer": -0.151}, "r2SCAN": {"vacuum_step_hafnia_less_silica_eV": -0.329, "slab_gap_eV": 4.097, "highest_filled_state_shares": {"Si": 0.0, "O": 0.94, "Hf": 0.05, "Mg": 0.0, "Y": 0.0}, "lowest_empty_state_shares": {"Si": 0.06, "O": 0.57, "Hf": 0.08, "Mg": 0.01, "Y": 0.27}, "threshold_shift_V": -1.276, "largest_force_left_eV_per_angstrom": 0.098, "dopants": {"Mg": {"effective_coordination_number": 4.01, "oxygen_bond_angstrom": 2.03, "share_of_its_oxygens_on_Si": 0.25, "share_of_its_oxygens_on_Hf": 0.62}, "Y": {"effective_coordination_number": 4.64, "oxygen_bond_angstrom": 2.234, "share_of_its_oxygens_on_Si": 0.52, "share_of_its_oxygens_on_Hf": 0.43}}, "Si_O_Si_bridges": 43, "oxygens_on_one_Si": 10, "O_O_bonds": 0}, "structure_from_the_learned_potentials": {"cell_angstrom": [10.5, 10.5, 29.0], "elements": "Si Si O O Si O O Si O Si Si Si O O O O Si Si O O O O Si O O O O O Si O Si O O O O O Si O Si O Si O O O O O O O O O Si O Si Si Si Si O Si O O O O O Si Si O O O O O O Si O Hf O Hf O O O O O O O O O Hf O Hf Hf O O O O O O Hf Hf O Hf Hf O O O O O O Hf Hf O Hf Hf Hf O O Hf O Hf O O Hf O Hf O O Hf Hf O Hf O O O O O O Hf O O O O Hf O Hf O O O Mg Y O O O O Y O O O O Y Y O Mg Y Y O", "tags": "0110000100011010001011010101101001010110101110000001011100011110110101012221211111212112122112121111211222211121222122222222121122211122112211111111111111111111111", "positions_angstrom": [[4.136, 7.156, 6.345], [7.798, 10.363, 12.653], [7.677, 2.27, 10.751], [8.192, 3.64, 8.663], [0.783, 10.255, 5.997], [3.46, 0.611, 9.029], [5.888, 6.121, 8.564], [4.174, 6.369, 11.639], [10.328, 5.417, 7.942], [1.398, 2.364, 6.49], [1.23, 7.497, 5.916], [5.118, 6.999, 14.33], [8.699, 9.585, 11.439], [1.045, 3.868, 6.066], [2.678, 2.785, 10.15], [9.166, 0.664, 8.862], [3.33, 0.616, 7.422], [4.938, 7.411, 8.96], [5.306, 6.442, 12.774], [4.761, 0.127, 6.882], [6.428, 2.948, 12.998], [6.442, 6.916, 15.227], [5.347, 4.935, 7.541], [2.862, 0.625, 11.815], [4.253, 4.158, 8.451], [7.412, 9.443, 13.875], [7.31, 9.97, 7.098], [0.36, 5.672, 12.181], [9.394, 8.16, 11.096], [4.71, 5.647, 6.226], [8.628, 3.412, 10.19], [0.608, 2.029, 7.871], [0.932, 1.259, 5.361], [1.029, 0.696, 10.151], [3.703, 7.352, 7.904], [4.054, 4.877, 11.031], [5.804, 9.42, 7.166], [5.158, 2.571, 10.614], [2.871, 5.424, 15.83], [8.168, 1.87, 6.716], [10.468, 1.531, 9.248], [9.794, 10.191, 6.593], [8.613, 4.678, 11.158], [6.378, 0.503, 12.027], [2.712, 6.841, 12.174], [0.265, 6.257, 5.473], [1.03, 7.616, 7.545], [5.348, 8.243, 6.098], [2.071, 10.156, 7.015], [5.714, 8.797, 8.67], [7.937, 3.423, 7.09], [10.123, 2.777, 10.214], [8.584, 0.428, 7.34], [2.626, 1.15, 10.318], [4.067, 3.624, 10.005], [1.267, 6.803, 11.476], [6.418, 3.913, 6.913], [10.377, 4.962, 6.38], [2.784, 7.264, 5.488], [4.528, 7.43, 10.488], [0.473, 8.247, 11.6], [9.555, 7.613, 9.523], [1.5, 5.166, 15.075], [0.256, 6.779, 8.71], [6.354, 2.104, 11.634], [8.659, 7.055, 12.036], [2.973, 2.084, 6.792], [1.351, 6.451, 9.882], [0.846, 8.879, 5.146], [4.596, 9.061, 18.12], [8.918, 4.305, 6.135], [9.24, 5.562, 12.369], [3.447, 0.32, 23.79], [10.067, 7.317, 22.327], [5.933, 2.068, 22.027], [8.673, 6.503, 19.039], [5.93, 5.567, 22.034], [2.189, 7.523, 19.424], [9.125, 0.263, 16.328], [5.254, 3.58, 20.134], [2.373, 0.37, 16.734], [0.074, 9.39, 18.048], [0.682, 9.066, 22.034], [7.396, 9.446, 17.876], [0.679, 5.568, 22.04], [0.508, 10.09, 15.967], [8.025, 2.131, 18.474], [2.154, 2.068, 23.419], [3.735, 0.45, 18.273], [8.695, 3.816, 23.795], [8.656, 2.073, 21.831], [2.298, 0.034, 19.647], [7.499, 0.191, 20.027], [3.409, 2.075, 21.835], [5.239, 1.901, 18.042], [10.066, 3.818, 22.324], [1.259, 1.855, 19.864], [3.338, 3.898, 16.381], [9.51, 3.57, 18.259], [6.422, 1.907, 19.775], [5.932, 9.067, 22.031], [8.336, 6.703, 17.073], [8.054, 4.674, 19.058], [3.407, 9.066, 21.838], [3.445, 3.817, 23.793], [8.653, 5.567, 21.838], [2.153, 5.566, 23.423], [0.948, 9.051, 19.779], [1.535, 9.836, 14.132], [6.218, 9.096, 19.611], [2.152, 9.066, 23.422], [8.9, 0.262, 18.437], [8.695, 0.32, 23.785], [8.694, 7.317, 23.797], [7.402, 9.066, 23.419], [7.436, 7.616, 19.92], [10.07, 0.318, 22.318], [6.254, 3.816, 23.844], [3.404, 5.567, 21.837], [7.404, 2.068, 23.415], [3.444, 7.317, 23.792], [4.82, 0.318, 22.32], [6.256, 0.319, 23.844], [1.004, 3.816, 23.85], [1.277, 5.681, 19.847], [7.402, 5.566, 23.422], [5.243, 5.561, 17.797], [4.317, 3.808, 18.376], [1.007, 0.318, 23.845], [1.004, 7.32, 23.854], [6.254, 7.318, 23.847], [2.793, 6.681, 16.811], [4.993, 0.386, 20.12], [10.282, 0.298, 20.23], [4.816, 3.817, 22.319], [8.656, 9.064, 21.836], [2.814, 2.389, 18.757], [3.003, 5.136, 19.11], [0.682, 2.069, 22.031], [4.816, 7.315, 22.321], [0.114, 1.834, 18.242], [3.974, 7.058, 18.481], [4.892, 7.503, 20.19], [0.335, 3.766, 20.129], [4.41, 8.41, 14.356], [2.226, 2.186, 15.726], [8.53, 2.893, 14.689], [0.525, 1.624, 14.785], [6.742, 3.71, 15.688], [4.156, 5.681, 14.798], [8.828, 1.07, 13.105], [0.534, 0.662, 12.836], [3.8, 1.751, 14.571], [10.111, 8.293, 15.512], [10.299, 7.256, 20.204], [9.468, 3.934, 16.348], [10.201, 6.035, 15.815], [3.645, 10.278, 13.742], [0.089, 5.529, 18.222], [6.808, 5.491, 16.581], [5.008, 3.515, 14.541], [7.921, 8.694, 15.853], [8.998, 4.986, 13.849]]}, "structure_after_r2SCAN": {"cell_angstrom": [10.5, 10.5, 29.0], "elements": "Si Si O O Si O O Si O Si Si Si O O O O Si Si O O O O Si O O O O O Si O Si O O O O O Si O Si O Si O O O O O O O O O Si O Si Si Si Si O Si O O O O O Si Si O O O O O O Si O Hf O Hf O O O O O O O O O Hf O Hf Hf O O O O O O Hf Hf O Hf Hf O O O O O O Hf Hf O Hf Hf Hf O O Hf O Hf O O Hf O Hf O O Hf Hf O Hf O O O O O O Hf O O O O Hf O Hf O O O Mg Y O O O O Y O O O O Y Y O Mg Y Y O", "tags": "0110000100011010001011010101101001010110101110000001011100011110110101012221211111212112122112121111211222211121222122222222121122211122112211111111111111111111111", "positions_angstrom": [[4.136, 7.156, 6.345], [7.662, 10.201, 12.495], [7.643, 2.148, 10.638], [8.192, 3.64, 8.663], [0.783, 10.255, 5.997], [3.46, 0.611, 9.029], [5.888, 6.121, 8.564], [4.1, 6.333, 11.591], [10.328, 5.417, 7.942], [1.398, 2.364, 6.49], [1.23, 7.497, 5.916], [5.017, 6.792, 14.262], [8.568, 9.46, 11.279], [1.045, 3.868, 6.066], [2.646, 2.746, 10.154], [9.166, 0.664, 8.862], [3.33, 0.616, 7.422], [4.938, 7.411, 8.96], [5.263, 6.428, 12.676], [4.761, 0.127, 6.882], [6.386, 2.769, 12.895], [6.347, 6.649, 15.124], [5.347, 4.935, 7.541], [2.826, 0.527, 11.79], [4.253, 4.158, 8.451], [7.23, 9.245, 13.671], [7.31, 9.97, 7.098], [0.264, 5.585, 12.078], [9.302, 8.053, 11.037], [4.71, 5.647, 6.226], [8.589, 3.332, 10.178], [0.608, 2.029, 7.871], [0.932, 1.259, 5.361], [1.017, 0.652, 10.114], [3.703, 7.352, 7.904], [4.0, 4.84, 10.997], [5.804, 9.42, 7.166], [5.131, 2.524, 10.518], [2.716, 5.134, 15.523], [8.168, 1.87, 6.716], [10.468, 1.523, 9.241], [9.794, 10.191, 6.593], [8.487, 4.568, 11.162], [6.29, 0.366, 11.819], [2.641, 6.787, 12.152], [0.265, 6.257, 5.473], [1.03, 7.616, 7.545], [5.348, 8.243, 6.098], [2.071, 10.156, 7.015], [5.714, 8.797, 8.67], [7.937, 3.423, 7.09], [10.105, 2.745, 10.229], [8.584, 0.428, 7.34], [2.614, 1.11, 10.322], [4.031, 3.591, 9.98], [1.192, 6.744, 11.462], [6.418, 3.913, 6.913], [10.377, 4.962, 6.38], [2.784, 7.264, 5.488], [4.45, 7.421, 10.46], [0.365, 8.17, 11.577], [9.51, 7.554, 9.464], [1.394, 4.831, 14.702], [0.256, 6.779, 8.71], [6.311, 1.973, 11.509], [8.564, 6.955, 11.968], [2.973, 2.084, 6.792], [1.352, 6.451, 9.864], [0.846, 8.879, 5.146], [4.416, 8.781, 17.816], [8.918, 4.305, 6.135], [9.151, 5.474, 12.329], [3.161, 0.024, 23.49], [9.781, 7.022, 22.026], [5.647, 1.773, 21.726], [8.505, 6.235, 18.786], [5.645, 5.272, 21.734], [1.979, 7.236, 19.118], [8.963, 0.006, 16.077], [5.058, 3.303, 19.865], [2.244, 0.065, 16.441], [-0.092, 9.111, 17.79], [0.396, 8.771, 21.734], [7.24, 9.145, 17.613], [0.393, 5.273, 21.74], [0.341, 9.833, 15.752], [7.88, 1.855, 18.268], [1.868, 1.773, 23.118], [3.581, 0.184, 17.993], [8.409, 3.521, 23.495], [8.37, 1.778, 21.531], [2.105, -0.252, 19.325], [7.282, -0.104, 19.745], [3.123, 1.78, 21.534], [5.082, 1.636, 17.765], [9.78, 3.522, 22.023], [1.088, 1.557, 19.585], [3.186, 3.64, 16.133], [9.361, 3.291, 18.029], [6.229, 1.624, 19.517], [5.646, 8.772, 21.731], [8.288, 6.474, 16.829], [7.819, 4.427, 18.638], [3.121, 8.77, 21.538], [3.159, 3.522, 23.493], [8.367, 5.271, 21.538], [1.867, 5.271, 23.123], [0.774, 8.769, 19.528], [1.363, 9.61, 13.919], [6.016, 8.799, 19.322], [1.867, 8.771, 23.122], [8.715, -0.014, 18.179], [8.41, 0.025, 23.485], [8.408, 7.022, 23.496], [7.116, 8.771, 23.119], [7.193, 7.291, 19.62], [9.784, 0.023, 22.018], [5.968, 3.521, 23.544], [3.118, 5.271, 21.536], [7.118, 1.773, 23.115], [3.158, 7.021, 23.491], [4.534, 0.023, 22.02], [5.97, 0.024, 23.544], [0.718, 3.521, 23.55], [1.121, 5.407, 19.622], [7.116, 5.271, 23.121], [5.034, 5.307, 17.499], [4.138, 3.55, 18.119], [0.721, 0.023, 23.544], [0.718, 7.024, 23.554], [5.968, 7.023, 23.547], [2.49, 6.369, 16.522], [4.775, 0.102, 19.829], [10.074, 0.008, 19.944], [4.53, 3.522, 22.019], [8.37, 8.768, 21.536], [2.633, 2.11, 18.459], [2.818, 4.857, 18.837], [0.396, 1.774, 21.731], [4.531, 7.02, 22.02], [-0.034, 1.534, 17.958], [3.764, 6.793, 18.167], [4.642, 7.218, 19.885], [0.137, 3.467, 19.851], [4.268, 8.176, 14.434], [2.072, 1.962, 15.533], [8.458, 2.683, 14.517], [0.396, 1.431, 14.577], [6.684, 3.44, 15.57], [4.066, 5.423, 14.588], [8.707, 0.876, 12.968], [0.421, 0.493, 12.666], [3.73, 1.489, 14.483], [10.006, 8.041, 15.262], [10.101, 6.989, 19.936], [9.462, 3.663, 16.135], [10.212, 5.796, 15.69], [3.475, 10.013, 13.745], [-0.06, 5.246, 18.011], [6.743, 5.207, 16.462], [4.938, 3.236, 14.45], [7.811, 8.408, 15.606], [8.916, 4.886, 13.793]]}, "run_times": ["melt and quench of 2 cells with the learned potential PET-MAD, 64 runs (163 atoms): 2,088 to 6,359 s each on 4 vCPUs (AMD EPYC, Intel Xeon).", "r²SCAN relaxation, 127 runs (163 atoms): 118 to 863 s each on 16 vCPUs (AMD EPYC, Intel Xeon).", "HSE06 single point, 4 runs (163 atoms): 732 to 803 s each on 16 vCPUs (AMD EPYC, Intel Xeon)."]}